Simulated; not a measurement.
{"material": "Cu(001) on YF₃(010) (β-YF₃ structure)", "family": "metal films on oxides and halides", "design": {"metal": "Cu(001)", "substrate": "YF3(010)"}, "interface": "Cu(001) on YF₃(010) (β-YF₃ structure)", "metal_structure": "fcc", "model": "A clean film on a clean face, at 0 K. It is strained to a common cell with at least six of its atoms to a layer, and never to a smaller one or a multiple of that, even where the two lattices match, so it usually meets the face at many different sites. The work of adhesion is the work to part them, or twice the metal's surface energy if that is less. The contact angle follows from it by the Young–Dupré equation.", "method": "r²SCAN+rVV10 with PAW at 450 eV, in the DFT code. The learned potential PET-MAD searched for the face's reconstruction and the film's placing, and DFT relaxed the lowest that it found, with the ceramic's lower half held and the film's outer layers rigid. There is no dipole correction. Each material's crystal and surface energy, and an insulator's band edges, were calculated once beforehand, and aren't among this design's timed runs.", "check_against_measurements": {"summary": "The work of adhesion was compared with published wetting, mostly read at second hand (Harding 1970, Ogino 1973, Li 1992, Gladkikh 2015, and others). Nearly all is of liquid drops, whose works were divided by 0.78, the median ratio of the liquids' measured tensions to the calculated surface energies. On 46 pairs, changes were 0.73 J/m² off, against 0.84 for predicting none, but changes of substrate alone were no better than predicting none, and Fe, Co and Ni on silica came out about 1 J/m² too low. So the least change is supported only for a change of metal. A single contact angle, fitted to all pairs, does better, at 0.60. Pairs that reacted in the laboratory were left out, though some are allowed here, such as Ti on MgO. The angle was not scored, and the height and the barrier are unchecked. Three pairs that were found later, on Y₂O₃ and BaTiO₃, were missed by 0.4 to 0.6 J/m², and leave those figures nearly as they are. Only 16 of the listed crystals were compared, so the rest are unchecked, as are films of Sb, Bi and compounds.", "properties": {"work of adhesion": {"bar": "missed, with an error in a change of 0.73 J/m² where at most 0.45 was allowed, and 73% of signs right where 80% were needed", "least_change_taken_as_resolved": "0.8 J/m²"}}, "failed": {"a work of adhesion's change between two substrates": "an error in a change of 0.68 J/m², against a bar of 0.45 and 0.60 for predicting no change"}}, "work_of_adhesion_J_per_m2": 0.44, "work_to_part_J_per_m2": 0.44, "work_to_part_before_sides_relax_J_per_m2": 0.46, "work_to_part_by_PET_MAD_J_per_m2": 0.31, "given_back_as_sides_relax_J_per_m2": {"film": 0.01, "ceramic": 0.01}, "contact_angle_degrees": 141, "metal_surface_energy_J_per_m2": 2.02, "ceramic_surface_energy_mean_of_both_faces_J_per_m2": 0.81, "first_layer_above_highest_ceramic_atom_angstrom": 2.33, "first_layer_to_nearest_ceramic_atom": {"Cu–F": {"least_angstrom": 2.34, "mean_angstrom": 2.77, "film_atoms": 9, "film_atoms_near_the_least": 4, "near_means_within_angstrom": 0.35}, "Cu–Y": {"least_angstrom": 3.66, "mean_angstrom": 3.88, "film_atoms": 9, "film_atoms_near_the_least": 7, "near_means_within_angstrom": 0.35}}, "in_the_top_angstrom_of_a_cell_of_the_bare_face": "2 F", "area_angstrom2": 55.3, "film_principal_strains": [0.0237, -0.0528], "angle_as_laid_between_film_shortest_in_plane_bond_and_face_shortest_repeat_degrees": 36.2, "k_mesh": [4, 4, 1], "electron_barrier_with_HSE06_edges_eV": 3.64, "ceramic_HSE06_gap_on_its_mesh_eV": 10.32, "barrier_range_over_the_middle_atoms_eV": 0.05, "barrier_definition": "The bulk's HSE06 conduction edge, lined up on the electrostatic potential at the slab's middle atoms, less the slab's r²SCAN+rVV10 Fermi level. The range is the span of those atoms' line-ups. That span is between single sites of a thin, relaxed slab, and isn't the mean's error. In 173 test designs the innermost atoms alone moved the mean by at most about 0.25 eV.", "bulk_HSE06_and_r2SCAN_edges_seconds_on_16_CPUs": 31, "crystals": ["YF₃ is indexed in Pnma, with a = 6.364 Å, b = 6.838 Å, c = 4.347 Å, as DFT relaxed it. It started from the Crystallography Open Database's entry 4124705, which PET-MAD relaxed first."], "structure_relaxed_by_PET_MAD": {"cell_angstrom": [[4.347, 6.364, 0.0], [-4.347, 6.364, 0.0], [0.0, 0.0, 31.54]], "elements": ["F", "F", "F", "F", "Y", "Y", "Y", "Y", "F", "F", "F", "F", "F", "F", "F", "F", "F", "F", "F", "F", "Y", "Y", "Y", "Y", "F", "F", "F", "F", "F", "F", "F", "F", "F", "F", "F", "F", "Y", "Y", "Y", "Y", "F", "F", "F", "F", "F", "F", "F", "F", "F", "F", "F", "F", "Y", "Y", "Y", "Y", "F", "F", "F", "F", "F", "F", "F", "F", "Cu", "Cu", "Cu", "Cu", "Cu", "Cu", "Cu", "Cu", "Cu", "Cu", "Cu", "Cu", "Cu", "Cu", "Cu", "Cu", "Cu", "Cu", "Cu", "Cu", "Cu", "Cu", "Cu", "Cu", "Cu", "Cu", "Cu", "Cu", "Cu", "Cu", "Cu", "Cu", "Cu", "Cu", "Cu", "Cu"], "positions_angstrom": [[-0.607, 7.376, 5.5], [-0.607, 1.011, 5.5], [2.777, 4.194, 5.5], [-1.57, 4.194, 5.5], [-0.35, 11.927, 6.757], [-0.35, 5.563, 6.757], [-1.827, 8.745, 6.757], [2.52, 8.745, 6.757], [0.452, 3.318, 6.714], [0.452, 9.683, 6.714], [-2.629, 6.5, 6.714], [1.718, 6.5, 6.714], [2.73, 4.236, 8.074], [-1.617, 4.236, 8.074], [-0.559, 7.418, 8.074], [-0.559, 1.054, 8.074], [-2.703, 8.503, 8.891], [1.644, 8.503, 8.891], [0.527, 5.321, 8.892], [0.527, 11.685, 8.892], [0.281, 0.831, 10.19], [0.281, 7.196, 10.19], [1.89, 4.013, 10.19], [-2.456, 4.013, 10.19], [-0.378, 9.407, 10.198], [-0.378, 3.042, 10.198], [2.55, 6.225, 10.198], [-1.797, 6.225, 10.198], [0.514, 5.308, 11.468], [0.514, 11.672, 11.468], [-2.687, 8.49, 11.468], [1.66, 8.49, 11.468], [-0.505, 7.408, 12.388], [-0.501, 1.043, 12.392], [2.673, 4.224, 12.392], [-1.671, 4.224, 12.388], [-0.266, 11.864, 13.622], [-0.264, 5.503, 13.616], [-1.919, 8.683, 13.621], [2.431, 8.685, 13.62], [0.367, 3.292, 13.668], [0.37, 9.661, 13.662], [-2.547, 6.474, 13.668], [1.802, 6.474, 13.663], [2.698, 4.193, 14.975], [-1.649, 4.207, 14.965], [-0.529, 7.391, 14.959], [-0.535, 1.016, 14.971], [-2.716, 8.464, 15.823], [1.625, 8.48, 15.81], [0.538, 5.296, 15.805], [0.532, 11.644, 15.821], [0.286, 0.793, 17.08], [0.29, 7.171, 17.066], [1.85, 3.978, 17.081], [-2.468, 3.987, 17.08], [-0.438, 9.389, 17.212], [-0.423, 3.042, 17.149], [2.598, 6.185, 17.175], [-1.76, 6.224, 17.155], [0.533, 5.34, 18.366], [0.61, 11.688, 18.396], [-2.812, 8.505, 18.404], [1.634, 8.469, 18.363], [1.708, 8.018, 20.546], [3.162, 10.118, 20.654], [1.235, 11.541, 20.565], [-0.719, 12.949, 20.661], [4.616, 12.208, 20.56], [2.722, 13.66, 20.658], [0.751, 15.054, 20.569], [-0.239, 9.41, 20.686], [2.223, 17.195, 20.689], [1.942, 6.237, 22.41], [3.404, 8.347, 22.395], [1.479, 9.771, 22.412], [-0.44, 11.192, 22.433], [4.851, 10.464, 22.417], [2.923, 11.888, 22.396], [0.994, 13.303, 22.409], [4.392, 14.003, 22.402], [2.427, 15.41, 22.432], [1.716, 7.998, 24.26], [3.165, 10.119, 24.26], [1.233, 11.534, 24.26], [-0.699, 12.948, 24.26], [4.614, 12.241, 24.26], [2.682, 13.655, 24.26], [0.75, 15.069, 24.26], [-0.216, 9.412, 24.26], [2.199, 17.191, 24.26], [1.958, 6.23, 26.04], [3.407, 8.351, 26.04], [1.475, 9.766, 26.04], [-0.457, 11.18, 26.04], [4.856, 10.473, 26.04], [2.924, 11.887, 26.04], [0.992, 13.301, 26.04], [4.373, 14.009, 26.04], [2.441, 15.423, 26.04]]}, "structure_relaxed_by_DFT": {"cell_angstrom": [[4.347, 6.364, 0.0], [-4.347, 6.364, 0.0], [0.0, 0.0, 31.54]], "elements": ["F", "F", "F", "F", "Y", "Y", "Y", "Y", "F", "F", "F", "F", "F", "F", "F", "F", "F", "F", "F", "F", "Y", "Y", "Y", "Y", "F", "F", "F", "F", "F", "F", "F", "F", "F", "F", "F", "F", "Y", "Y", "Y", "Y", "F", "F", "F", "F", "F", "F", "F", "F", "F", "F", "F", "F", "Y", "Y", "Y", "Y", "F", "F", "F", "F", "F", "F", "F", "F", "Cu", "Cu", "Cu", "Cu", "Cu", "Cu", "Cu", "Cu", "Cu", "Cu", "Cu", "Cu", "Cu", "Cu", "Cu", "Cu", "Cu", "Cu", "Cu", "Cu", "Cu", "Cu", "Cu", "Cu", "Cu", "Cu", "Cu", "Cu", "Cu", "Cu", "Cu", "Cu", "Cu", "Cu", "Cu", "Cu"], "positions_angstrom": [[-0.607, 7.376, 5.5], [-0.607, 1.011, 5.5], [2.777, 4.194, 5.5], [-1.57, 4.194, 5.5], [-0.35, 11.927, 6.757], [-0.35, 5.563, 6.757], [-1.827, 8.745, 6.757], [2.52, 8.745, 6.757], [0.452, 3.318, 6.714], [0.452, 9.683, 6.714], [-2.629, 6.5, 6.714], [1.718, 6.5, 6.714], [2.73, 4.236, 8.074], [-1.617, 4.236, 8.074], [-0.559, 7.418, 8.074], [-0.559, 1.054, 8.074], [-2.703, 8.503, 8.891], [1.644, 8.503, 8.891], [0.527, 5.321, 8.892], [0.527, 11.685, 8.892], [0.281, 0.831, 10.19], [0.281, 7.196, 10.19], [1.89, 4.013, 10.19], [-2.456, 4.013, 10.19], [-0.378, 9.407, 10.198], [-0.378, 3.042, 10.198], [2.55, 6.225, 10.198], [-1.797, 6.225, 10.198], [0.514, 5.308, 11.468], [0.514, 11.672, 11.468], [-2.687, 8.49, 11.468], [1.66, 8.49, 11.468], [-0.511, 7.418, 12.338], [-0.509, 1.053, 12.341], [2.679, 4.237, 12.341], [-1.665, 4.237, 12.339], [-0.28, 11.889, 13.613], [-0.279, 5.527, 13.61], [-1.9, 8.71, 13.612], [2.45, 8.71, 13.61], [0.373, 3.315, 13.607], [0.374, 9.681, 13.604], [-2.552, 6.498, 13.609], [1.796, 6.498, 13.607], [2.703, 4.216, 14.918], [-1.645, 4.223, 14.911], [-0.531, 7.407, 14.906], [-0.534, 1.037, 14.915], [-2.726, 8.486, 15.74], [1.616, 8.491, 15.732], [0.552, 5.306, 15.732], [0.548, 11.661, 15.74], [0.303, 0.798, 17.046], [0.299, 7.172, 17.036], [1.854, 3.984, 17.055], [-2.478, 3.985, 17.048], [-0.429, 9.397, 17.104], [-0.424, 3.041, 17.074], [2.601, 6.197, 17.085], [-1.756, 6.224, 17.066], [0.528, 5.337, 18.271], [0.583, 11.684, 18.288], [-2.759, 8.494, 18.285], [1.639, 8.471, 18.264], [1.725, 8.02, 20.563], [3.172, 10.128, 20.638], [1.24, 11.536, 20.587], [-0.71, 12.948, 20.642], [4.622, 12.233, 20.573], [2.704, 13.657, 20.618], [0.744, 15.063, 20.601], [-0.234, 9.408, 20.637], [2.217, 17.194, 20.67], [1.952, 6.239, 22.39], [3.406, 8.351, 22.385], [1.476, 9.768, 22.388], [-0.444, 11.186, 22.405], [4.857, 10.473, 22.399], [2.927, 11.892, 22.38], [0.997, 13.302, 22.387], [4.385, 14.007, 22.375], [2.436, 15.413, 22.404], [1.719, 7.998, 24.228], [3.168, 10.12, 24.228], [1.236, 11.534, 24.228], [-0.696, 12.948, 24.228], [4.616, 12.241, 24.228], [2.685, 13.656, 24.228], [0.753, 15.07, 24.228], [-0.213, 9.413, 24.228], [2.202, 17.191, 24.228], [1.96, 6.23, 26.008], [3.409, 8.352, 26.008], [1.477, 9.766, 26.008], [-0.455, 11.181, 26.008], [4.858, 10.473, 26.008], [2.926, 11.888, 26.008], [0.994, 13.302, 26.008], [4.375, 14.009, 26.008], [2.443, 15.424, 26.008]]}, "run_times": ["search of a film's placings with PET-MAD (100 atoms): 83 s on 16 vCPUs (AMD EPYC).", "r²SCAN+rVV10 relaxation of a slab, 5 runs (36 to 100 atoms): 27 to 428 s each on 16 vCPUs (AMD EPYC, Intel Xeon).", "r²SCAN+rVV10 levels of a slab (100 atoms): 116 s on 16 vCPUs (Intel Xeon)."]}